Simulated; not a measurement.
{"formula": "MoSeS", "space_group": "P-3m1", "property": "electric field gradients and quadrupole couplings", "method": {"name": "r²SCAN+rVV10", "program": "dft", "known_error": "In our tests on 74 crystals, 83 quadrupole couplings of various elements lay typically 10% from the measured ones, and within 25% four times in five, though small ones can be far off."}, "notes": ["The gradients are for atoms at rest. Vzz is the tensor's principal value of largest size. A coupling is the size of eQVzz/h, for the isotope's tabulated quadrupole moment Q (Stone, IAEA, INDC(NDS)-0833, 2021)."], "caution": "The crystal's structure or ground state is in some doubt; see the notes after the results.", "structure": {"cell": {"a": 3.238, "c": 12.775}, "sites": [["Mo", "2d", "1/3", "2/3", 0.2401], ["Se", "2d", "1/3", "2/3", 0.6276], ["S", "2d", "1/3", "2/3", 0.8791]], "relaxed_in": "r²SCAN+rVV10", "starting_structure": "a calculated one from the Open Quantum Materials Database"}, "values": {"sites": {"Mo": {"Vzz_1e21_V_per_m2": -7.2, "asymmetry": 0.0, "isotope": "95Mo", "quadrupole_coupling_size_MHz": 3.83, "highest_NQR_line_MHz": 1.15}, "Se": {"Vzz_1e21_V_per_m2": -10.6, "asymmetry": 0.0}, "S": {"Vzz_1e21_V_per_m2": -5.49, "asymmetry": 0.0, "Vzz_axis": "along c", "isotope": "33S", "quadrupole_coupling_size_MHz": 9.21, "highest_NQR_line_MHz": 4.61}}}, "ground_state": {"method": "r²SCAN+rVV10", "program": "dft", "energy_above_hull_meV_per_atom": 10, "magnetic_order": "none"}, "notes_on_the_results": {"notes": ["By Löwdin's projections, S's p orbital along the axis of Vzz holds 1.55 electrons, and the two across it 1.39 each on average. These counts move charge from anions to cations, so they compare only between sites with like neighbours, and to about 0.03 electron. In our tests an imbalance of under 0.2 electron followed the gradient poorly.", "The remaining notes are on the crystal's structure and ground state.", "At its size, the gap in r²SCAN+rVV10 is typically 20 to 40% too narrow, by our tests, and can be under half the real one."]}, "run_times": {"this_property": ["r²SCAN+rVV10 single point with electric field gradients (6 atoms, 432 k-points): 9 s on 4 vCPUs (AMD EPYC).", "r²SCAN+rVV10 single point (6 atoms, 432 k-points): 6 s on 4 vCPUs (AMD EPYC).", "Together these used 60 vCPU-seconds."]}}